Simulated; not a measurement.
{"formula": "Y2Pd5Ga5", "space_group": "Pmmm", "property": "plasma frequency and Fermi velocity", "method": {"name": "r²SCAN", "program": "The DFT code and BoltzTraP2 26.3.1", "known_error": "In our tests on 28 metals, its plasma frequencies missed the measured ones by 13% in the median and were mostly too high, most of all in the magnets Fe and FeSn, at 1.7 and 2.6 times the measured."}, "notes": ["BoltzTraP2 interpolated the bands from 2924 irreducible k-points. The sums over the Fermi surface are at 300 K, without spin–orbit coupling. The plasma frequency is Drude's, unscreened. All electrons are taken to have one mean free path λ, which isn't calculated. Correlations that make electrons heavier are left out."], "values": {"plasma_frequency_eV": 4.83, "rms_fermi_velocity_1e5_m_per_s": 5.79, "resistivity_times_mean_free_path_1e-16_ohm_m2": 13.4, "lowest_plasma_frequency_eV": 4.6, "highest_plasma_frequency_eV": 5.2, "resistivity_times_mean_free_path_along_best_axis_1e-16_ohm_m2": 11.9, "resistivity_times_mean_free_path_along_worst_axis_1e-16_ohm_m2": 14.7}, "structure": {"cell": {"a": 4.279, "b": 5.263, "c": 9.256}, "sites": [["Y", "1a", 0, 0, 0], ["Y", "1g", 0, 0.5, 0.5], ["Pd", "1d", 0.5, 0, 0.5], ["Pd", "2q", 0, 0, 0.3119], ["Pd", "2r", 0, 0.5, 0.1636], ["Ga", "1f", 0.5, 0.5, 0], ["Ga", "4v", 0.5, 0.2543, 0.2621]], "relaxed_in": "r²SCAN", "starting_structure": "a calculated one from the Alexandria database"}, "ground_state": {"method": "r²SCAN", "program": "dft", "energy_above_hull_meV_per_atom": 27, "magnetic_order": "none"}, "notes_on_the_results": {"notes": ["The plasma frequency is 5.20 eV along a, 4.67 along b and 4.60 along c, with a root mean square of 4.83. On their own k-mesh, these sums have 0.46 states per eV and atom at the Fermi level.", "The resistivity times λ is 11.9 × 10⁻¹⁶ Ω m² along a, 13.8 along b and 14.7 along c, with a harmonic mean of 13.4."]}, "run_times": {"this_property": ["r²SCAN single point with band energies, 11 runs (12 atoms, 210 k-points): from 12 s (bands at 75 k-points) to 43 s (bands at 1,143 k-points) on 16 vCPUs (AMD EPYC), summing to 4.8 min.", "BoltzTraP2, band interpolation and Boltzmann transport, 5 runs (12 atoms, 8 bands): from 9 s (75 irreducible k-points) to 69 s (2,924 irreducible k-points) on 4 vCPUs (AMD EPYC), summing to 2.0 min.", "Together these used 84 vCPU-minutes."]}}